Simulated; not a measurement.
{"formula": "NaMgSbTe3", "space_group": "P2_1/m", "property": "Mössbauer parameters", "of": {"nucleus": "121Sb"}, "method": {"name": "r²SCAN+rVV10", "program": "dft", "known_error": "In our tests its isomer shifts missed 16 measured ones by 0.5 mm/s on average, and its quadrupole couplings missed 83 measured ones of various elements, three of them Sb's, by 10% in the median."}, "notes": ["The parameters are for atoms at rest. Velocities are for the γ ray of 37.13 keV. The coupling is eQVzz, for the ground level's tabulated quadrupole moment Q of −543 mb (Stone, IAEA, INDC(NDS)-0833, 2021).", "The isomer shift is against InSb, from the density at the nucleus by a straight line that is fitted to the measured shifts of 16 sites. In our tests that line put InSb itself at +0.47 mm/s, and not at zero. How well it ranks similar crystals hasn't been tested.", "Spin–orbit coupling is left out, which can move the gradients at and beside Sb and Te. In our tests it moved some heavy elements' by next to nothing, and Bi's in Bi₂Se₃ by over half.", "The remaining notes are on the crystal's structure and ground state.", "Without spin–orbit coupling, a narrow gap in r²SCAN+rVV10 of a compound of Sb, Te, Hg or Tl can be too wide as well as too narrow.", "With spin–orbit coupling a gap in r²SCAN+rVV10 is usually too narrow, so it needn't be nearer the real one than the gap without."], "caution": "The crystal's structure or ground state is in some doubt; see the notes after the results.", "structure": {"cell": {"a": 9.116, "b": 4.41, "c": 10.012, "beta": 102}, "sites": [["Na", "2e", 0.1941, 0.25, 0.2333], ["Mg", "2e", 0.0912, 0.25, 0.6063], ["Sb", "2e", 0.667, 0.25, 0.1282], ["Te", "2e", 0.1048, 0.25, 0.8858], ["Te", "2e", 0.5695, 0.25, 0.8393], ["Te", "2e", 0.7771, 0.25, 0.4923]], "relaxed_in": "r²SCAN+rVV10", "starting_structure": "a calculated one from the Alexandria database"}, "values": {"sites": {"Sb": {"isomer_shift_mm_per_s": -6.57, "quadrupole_coupling_mm_per_s": 3.7, "Vzz_1e21_V_per_m2": -8.44, "asymmetry": 0.08, "Vzz_axis": "towards a neighbouring Te"}}}, "ground_state": {"method": "r²SCAN+rVV10", "program": "dft", "energy_above_hull_meV_per_atom": 55, "magnetic_order": "none"}, "notes_on_the_results": {"notes": ["By Löwdin's projections, Sb's valence shell holds 1.94 s and 2.70 p electrons, of which the p orbital along the axis of Vzz holds 0.92 electrons, and the two across it 0.89 each on average. These counts move charge from anions to cations, so they compare only between sites with like neighbours, and to about 0.03 electron. In our tests an imbalance of under 0.2 electron followed the gradient poorly. In a few test crystals an s electron was worth about −19 mm/s of shift, and a p electron +1.", "The remaining notes are on the crystal's structure and ground state.", "Started from a learned potential's guess instead, DFT relaxes the crystal into another form, with space group P2_1/m and 31.76 Å³ per atom, which is 27 meV per atom lower, and which the energy above the hull doesn't count."]}, "run_times": {"this_property": ["r²SCAN+rVV10 single point with electric field gradients (12 atoms, 100 k-points): 8 s on 16 vCPUs (AMD EPYC).", "r²SCAN+rVV10 single point (12 atoms, 100 k-points): 21 s on 16 vCPUs (Intel Xeon).", "Together these used 7.7 vCPU-minutes."]}}